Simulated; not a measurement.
{"formula": "Y6Au2C", "space_group": "P2_1/c", "property": "Bader charges", "method": {"name": "r²SCAN, with Bader's analysis of the density", "program": "our DFT code", "known_error": "In our tests on over 100 crystals, our DFT code's and VASP's mean charges of an element differed by 0.01 e in the median, and by about 0.3 e at most, in perchlorates, where our DFT code's match a calculation with all the electrons."}, "notes": ["A Bader charge is not an oxidation state: in a salt it's usually smaller, and in an alloy it also counts how the atoms share the space.", "Our own script averages the atoms' charges, and gives any maximum of the density on a bond between two like atoms of a non-metal or metalloid to those atoms.", "Electrons between the atoms, as in an electride, count as an atom's unless the density has a maximum there.", "The values leave out spin–orbit coupling."], "structure": {"cell": {"a": 6.697, "b": 7.024, "c": 11.757, "beta": 123.94}, "sites": [["Y", "4e", 0.1346, 0.0243, 0.2407], ["Y", "4e", 0.2476, 0.7127, 0.0542], ["Y", "4e", 0.3445, 0.1973, 0.0531], ["Au", "4e", 0.2808, 0.0685, 0.7516], ["C", "2a", 0, 0, 0]], "relaxed_in": "r²SCAN", "starting_structure": "a calculated one from the Alexandria database"}, "values": {"mean_charges_e": {"Y": 1.46, "Au": -2.88, "C": -2.41}, "mean_basin_volumes_Å3": {"Y": 19.3, "Au": 43.6, "C": 19.8}, "electrons_outside_the_atoms_per_formula_unit": 0.56}, "ground_state": {"method": "r²SCAN", "program": "our DFT code", "energy_above_hull_meV_per_atom": 5, "magnetic_order": "none"}, "notes_on_the_results": {"notes": ["The density has maxima away from the nuclei, whose 0.56 electrons per formula unit belong to no atom.", "The basins leave out 3% of the cell, where the density is under 0.001 electrons per bohr³ or belongs to no atom."]}, "run_times": {"this_property": ["Our DFT code, r²SCAN single point with Bader charges (18 atoms, 200 k-points): 29 s on 16 vCPUs (AMD EPYC)."]}}